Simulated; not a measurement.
{"material": "amorphous Ga₃₂Sn₃₀Zn₂₁Zr₁₇ oxide", "nominal_atomic_percent": {"Ga": 12.17, "O": 61.98, "Sn": 11.41, "Zn": 7.98, "Zr": 6.46}, "how_its_cells_were_made": "The learned potential PET-MAD-S 1.6 cooled 6 melts of about 100 atoms (starting temperature 3100 to 3800 K) at 68 to 84 K/ps, with its pressure corrected to DFT's, to 45% of their starting temperature, and then to 300 K in a few ps. VASP, in r²SCAN+rVV10 without spin, then relaxed each glass's atoms and volume at 0 K. Springs kept the hot anions from pairing. So fast a quench leaves more disorder than a real glass has, and the composition may really crystallise or unmix.", "cells": 6, "density": {"method": "The volume that VASP's r²SCAN+rVV10 gave after the learned potential's quench.", "known_error": "It was 4% from the measured density (root mean square) in 45 oxide glasses and dense films.", "g_per_cm3": 5.77}, "thermal_conductivity": {"method": "Calculated by the harmonic theory of Allen and Feldman, in r²SCAN+rVV10 without spin, by our plane-wave PAW DFT code. That relaxed each cell's atoms again at its volume, to 0.003 eV/Å, and found its force constants by perturbation theory, at 500 eV and Γ. They were interpolated to 4×4×4 wavevectors, with the long-ranged forces of the Born charges. A mode's diffusivity sums its couplings to the others by the heat flux, and we gave that sum's delta function a Gaussian's standard deviation of 1.1 meV, which is four spacings of the lower half of the modes. The modes have Bose–Einstein statistics, and the structure is frozen at every temperature. Anharmonicity, the long free paths of sound waves, any electrons' heat and a film's interfaces are left out.", "known_error": "It usually reads low, and it failed its check on films. For about 55 bulk oxide glasses at room temperature, it gave a median 0.8 of the measured value, and 0.65 to 1.1 for eight in ten. About a quarter of those were measured as diffusivities, which we multiplied by our own heat capacities. For 19 oxide and nitride films the median was 0.8 too, but that range was 0.5 to 1.6, and it predicted the changes between one laboratory's films no better than assuming none. In–Zn and In–Ga–Zn oxides read 0.45 to 0.75, and no oxide of Hf or Zr could be checked. Other temperatures are nearly unchecked, and the cold values can be much lower still, as Si₃N₄'s was at 100 K.", "numerical_tests": "In tests on three to fourteen oxide cells each, other k-points, a higher cutoff or HSE06 moved the value at 300 K by under 2%. Twice the atoms moved Al₂O₃'s by 2%, and SiO₂'s by −1 ± 8%. VASP's force constants, with our own sum, agreed within 3% in two cells.", "cautions": ["Some of these results are doubtful; see the notes after them."], "at_300_k_w_per_m_k": 0.867, "its_standard_error_over_the_cells": 0.02, "by_cell_at_300_k_w_per_m_k": {"1": 0.927, "2": 0.823, "3": 0.811, "4": 0.866, "5": 0.857, "6": 0.918}, "thermal_diffusivity_at_300_k_mm2_per_s": 0.341, "by_temperature_w_per_m_k": {"100 K": 0.463, "150 K": 0.624, "200 K": 0.735, "250 K": 0.813, "300 K": 0.867, "400 K": 0.934, "500 K": 0.971, "600 K": 0.993}, "notes_on_the_results": {"cautions": ["In cell 6, some interpolated modes away from Γ are imaginary, and are left out.", "In cell 6, halving or doubling the Gaussian changes the value at 100 K by 11%."]}}, "minimum_thermal_conductivity": {"method": "Cahill and Pohl's formula, for comparison, with the speeds of sound from Voigt's averages of VASP's r²SCAN+rVV10 elastic constants. For those a learned potential proposed how the ions follow a strain.", "known_error": "For about 75 oxides and nitrides, the value at 300 K was a median 1.0 times the measured one, and 0.7 to 1.6 for eight in ten. Such cells' Young's moduli average about a fifth under the measured ones, so the speeds are probably a tenth low.", "longitudinal_and_transverse_speeds_km_per_s": [5.45, 2.8], "at_300_k_w_per_m_k": 1.0, "at_high_temperature_w_per_m_k": 1.1}, "thermodynamics": {"method": "Our harmonic sums over the same r²SCAN+rVV10 modes of our DFT code, at constant volume.", "known_error": "They weren't checked against measurements. They leave out anharmonicity, expansion, the glass transition and the configurational entropy.", "heat_capacity_j_per_g_k": {"100 K": 0.185, "150 K": 0.277, "200 K": 0.348, "250 K": 0.401, "300 K": 0.44, "400 K": 0.489, "500 K": 0.518, "600 K": 0.535}, "vibrational_entropy_at_300_k_j_per_k_and_mole_of_atoms": 20.0, "zero_point_energy_mev_per_atom": 67.4}, "vibrations": {"method": "Our sums over the same harmonic r²SCAN+rVV10 modes and Allen–Feldman diffusivities of our DFT code, with the cells pooled. A participation ratio is 1 where all atoms share a mode's energy equally.", "known_error": "They weren't checked against measurements. In four cells of various glasses, VASP's wavenumbers agreed within about 5 cm⁻¹ (root mean square). So small a cell describes the lowest band poorly, and overstates a localised mode's participation ratio.", "columns": ["per cent of the modes", "their mean diffusivity in mm²/s", "per cent of the conductivity at 300 K", "their mean participation ratio at Γ", "per cent of the infrared intensity at Γ, by the Born charges of every cell"], "by_wavenumber_per_cm": {"0 to 50": [1.3, 1.062, 5.3, 0.16, 0.2], "50 to 100": [7.1, 0.523, 14.1, 0.27, 0.9], "100 to 150": [10.4, 0.446, 17.4, 0.33, 1.5], "150 to 200": [9.9, 0.405, 14.6, 0.39, 3.5], "200 to 250": [9.3, 0.364, 11.9, 0.42, 6.4], "250 to 300": [8.6, 0.309, 8.9, 0.41, 7.6], "300 to 350": [7.3, 0.239, 5.5, 0.38, 8.9], "350 to 400": [5.8, 0.224, 3.9, 0.31, 10.7], "400 to 450": [5.6, 0.206, 3.2, 0.26, 11.0], "450 to 500": [6.0, 0.231, 3.5, 0.26, 12.6], "500 to 550": [5.8, 0.246, 3.3, 0.27, 11.7], "550 to 600": [5.2, 0.264, 2.9, 0.24, 8.7], "600 to 650": [5.1, 0.233, 2.3, 0.22, 5.7], "650 to 700": [4.6, 0.221, 1.7, 0.19, 4.6], "700 to 750": [4.4, 0.169, 1.1, 0.15, 3.1], "750 to 800": [2.5, 0.096, 0.3, 0.08, 1.7], "800 to 850": [1.0, 0.048, 0.1, 0.04, 1.0], "850 to 900": [0.2, 0.021, 0.0, 0.02, 0.2], "900 to 950": [0.1, 0.022, 0.0, 0.01, 0.1]}}, "dielectric_response": {"method": "Perturbation theory in r²SCAN+rVV10 by our DFT code, on a shifted 2×2×2 mesh, with the ions' part from the harmonic modes at Γ. One soft mode can dominate that part in a cell, so these are medians over every cell.", "known_error": "These weren't themselves checked against measurements. In 356 oxide cells both constants were a median 2% above those of a method in VASP, whose static constant erred by about 25% against measured oxides. That one was 1.6 to 1.8 times too high for five of nine films with much La or Zr, and only 0.4 to 0.6 of the four highest measured constants, those of Nb₂O₅, SrTa₂O₆, LaLuO₃ and a bismuth borate.", "electronic_dielectric_constant": 4.07, "static_dielectric_constant": 14.0, "mean_born_charges_e": {"Ga": 3.05, "O": -2.15, "Sn": 4.07, "Zn": 2.18, "Zr": 4.9}}, "run_times": ["r²SCAN+rVV10 relaxation, perturbation theory with a field and Allen–Feldman sums in our DFT code, 6 runs (97 to 100 atoms): 562 to 681 s each on 16 vCPUs (AMD EPYC)."]}